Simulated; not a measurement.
{"formula": "TbYNBr3", "space_group": "C2/m", "property": "effective masses", "method": {"name": "r²SCAN+rVV10 without spin–orbit coupling or phonons, as the bare bands' conductivity masses, averaged over each edge's carriers at 300 K", "program": "Our DFT code and BoltzTraP2 26.3.1", "known_error": "We have no test with 4f electrons in the core, and in our tests against HSE06 with spin–orbit coupling, r²SCAN's mean masses were 8% off for the electrons of 12 semiconductors and 13% off for the holes of nine, which were mostly too light."}, "notes": ["A carrier's mass is the harmonic mean over directions.", "The distance to the next band is the least at one k-point, among the states within 0.1 eV of the edge.", "Real 4f levels, which are left out, can lie within the gap, and then take the place of a band edge.", "Values are capped at 50 mₑ. A heavier mass is only rough, and the interpolation's noise can make it far too light.", "Coordinates of k are in the reciprocal axes of the conventional cell.", "The remaining notes are on the crystal's structure and ground state.", "Tb is calculated as trivalent, with its 4f electrons held in the core, so their moment and levels are left out. Its PAW file is pslibrary's, regenerated with an added f projector that was set by agreement with VASP.", "The gap in r²SCAN+rVV10 is usually too narrow, but the 4f levels that are left out, above all Pr's and Tb's, can really lie inside a wide gap, and make the real one narrower still."], "values": {"electron_mass_mₑ": 1.4, "electron_masses_by_direction_mₑ": {"along b": 0.78, "at 15° from a": 1.5, "at 15° from the normal to the ab plane": 4.1}, "electron_mass_within_layers_mₑ": 1.3, "electron_density_of_states_mass_mₑ": 1.5, "effective_density_of_conduction_states_at_300_K_per_cm3": 4.4e+19, "conduction_bottom_at": "zone-boundary point k = (1, 0, 0)", "distance_to_the_next_conduction_band_eV": 1.31, "hole_mass_mₑ": 2.7, "hole_masses_by_direction_mₑ": {"along b": 0.9, "at 11° from the normal to the ab plane": "over 50", "at 11° from a": "over 50"}, "hole_mass_within_layers_mₑ": 1.8, "hole_density_of_states_mass_mₑ": 7.5, "effective_density_of_valence_states_at_300_K_per_cm3": 5.1e+20, "valence_top_at": "zone-boundary point k = (0.5, 0.5, 0)", "distance_to_the_next_valence_band_eV": 0.34}, "structure": {"cell": {"a": 16.84, "b": 3.859, "c": 11.004, "beta": 121.23}, "sites": [["Tb", "4i", 0.1346, 0, 0.2867], ["Y", "4i", 0.4194, 0, 0.0447], ["N", "4i", 0.4263, 0, 0.8466], ["Br", "4i", 0.0483, 0, 0.7394], ["Br", "4i", 0.2249, 0, 0.1169], ["Br", "4i", 0.3376, 0, 0.4849]], "relaxed_in": "r²SCAN+rVV10", "starting_structure": "a calculated one from the Open Quantum Materials Database"}, "ground_state": {"method": "r²SCAN+rVV10", "program": "our DFT code", "energy_above_hull_meV_per_atom": 8, "magnetic_order_without_4f_moments": "none"}, "notes_on_the_results": {"notes": ["Holes, whose edge lies at the zone-boundary point k = (0.5, 0.5, 0): 0.90 mₑ along b, 470 at 11° from the normal to the ab plane and 1200 at 11° from a, with a harmonic mean of 2.69. Within the layers the mass runs from 0.90 mₑ along b to 470 at 16° from the normal to the ab plane, with a harmonic mean of 1.79, or 1.77 with the heavier counted as 50. Their density-of-states mass, with all bands and valleys, is 7.46 mₑ. At the edge's own wavevector, the next band lies 0.59 eV lower. Among the states within 0.1 eV of the edge, that vertical distance falls to about 0.34 eV."]}, "run_times": {"this_property": ["Our DFT code, r²SCAN+rVV10 single point with band energies, 5 runs (12 atoms, 36 k-points): from 16 s (bands at 260 k-points) to 41 s (bands at 320 k-points) on 16 vCPUs (Intel Xeon), summing to 2.3 min.", "Our DFT code, r²SCAN+rVV10 single point with band energies (12 atoms, 36 k-points, bands at 1 k-point): 12 s on 4 vCPUs (Intel Xeon).", "BoltzTraP2, band interpolation and Boltzmann transport (12 atoms, 3 bands, 567 irreducible k-points): 4 s on 4 vCPUs (AMD EPYC).", "Together these used 37 vCPU-minutes."]}}